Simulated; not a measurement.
{"material": "amorphous SiO₂/largely crystalline HfO₂ with an oxide layer of 75% Ba and 25% Ta", "family": "dipole layers between amorphous silica and largely crystalline hafnia", "design": {"dopant": "Ta", "codopant": "Ba", "share": 75}, "added_cations_1e14_per_cm2": {"Ba": 5.44, "Ta": 1.81}, "method": "Learned potentials made this structure. NEP89 quenched the two films, and PET-MAD relaxed them, and then, with every mass set to 25 u, melted the middle of the stack at 5000 K, held it at 3200 K for 4.5 ps, cooled it to 1400 K in 9 ps and then to 100 K, and relaxed it. r²SCAN at 500 eV (PAW, Γ point, dipole correction) then relaxed it for up to 12 steps, towards 0.12 eV/Å. Atoms tagged 0 stayed where the potentials put them, and those tagged 2 moved as one body. The undoped stacks' and crystalline oxides' values were calculated beforehand in the DFT code, with the same PAW files. A threshold shift is the vacuum step of a blank, which is the same stack with a layer of HfO₂, less this stack's.", "check_against_measurements": "This method missed its check: for six elements, differences between mean shifts were 0.32 V off, where 0.25 was allowed and predicting no change gives 0.44. That supports a large change's direction, and not its size. The other quantities are unchecked. No measured shift was compared for Ba.", "limits": "There is no silicon channel, gate metal or fixed charge, and the layer was put at the interface by hand. The potentials have no explicit long-range electrostatics. PET-MAD's energies favour large dipoles more than r²SCAN's do, so it probably exaggerates differences between layers. The slab's free faces can set its gap. The melt's height is fixed by an assumed volume for each oxide, which the added thickness mostly repeats.", "note": "This is one small glass. Its step scatters from glass to glass by 0.6 to 1.2 V, depending on the layer, so only the mean of many is a prediction. A state's shares are as the DFT code divides it among the atoms, and another division would give other shares.", "zero_of_the_shifts": "The blank only adds HfO₂ to HfO₂, which should shift nothing, yet its vacuum step lies 0.26 ± 0.05 V from that of the stack with no layer, for an unknown cause. So the zero of these shifts is unsure by about that much, and those from the blank were mostly more negative than the measured ones.", "threshold_shift_of_all_cells_V": {"mean": -1.09, "standard_error": 0.079, "cells": 127, "mean_from_the_stack_with_no_layer": -0.825}, "r2SCAN": {"vacuum_step_hafnia_less_silica_eV": -1.59, "slab_gap_eV": 3.45, "highest_filled_state_shares": {"O": 0.94, "Si": 0.03, "Hf": 0.0, "Ba": 0.03, "Ta": 0.0}, "lowest_empty_state_shares": {"O": 0.4, "Si": 0.0, "Hf": 0.6, "Ba": 0.0, "Ta": 0.0}, "threshold_shift_V": 0.488, "largest_force_left_eV_per_angstrom": 0.099, "dopants": {"Ba": {"effective_coordination_number": 5.22, "oxygen_bond_angstrom": 2.687, "share_of_its_oxygens_on_Si": 0.6, "share_of_its_oxygens_on_Hf": 0.32}, "Ta": {"effective_coordination_number": 3.96, "oxygen_bond_angstrom": 1.886, "share_of_its_oxygens_on_Si": 0.22, "share_of_its_oxygens_on_Hf": 0.33}}, "Si_O_Si_bridges": 41, "oxygens_on_one_Si": 14, "O_O_bonds": 0}, "structure_from_the_learned_potentials": {"cell_angstrom": [10.5, 10.5, 30.0], "elements": "O Si O Si O O Si Si O Si O Si O O O O Si O O O O Si Si O O O Si O O O O O Si O O O O Si O O O O Si O O Si Si Si O O O Si O O Si O O O O O O Si Si O O O O O Si Si Si Si O O O O O Hf O Hf O Hf O O O O Hf O O O Hf O O O Hf Hf O O O O O Hf O O O Hf O O O O O Hf Hf Hf Hf Hf Hf O O Hf O O O O Hf Hf O Hf O O Hf O Hf O O O O Hf Hf Hf O O O O O Ba O O Ta Ba Ba O Ba Ta Ba O Ba O O O O O O", "tags": "1100011110000011101010000110011010101000100101000000110010011111111111001212111211112212122112111112212212221221121221222122121222221111221212111111111111111111111", "positions_angstrom": [[7.16, 8.145, 18.727], [6.247, 2.534, 11.105], [5.775, 4.204, 5.694], [0.482, 7.724, 6.338], [7.397, 4.171, 7.704], [2.548, 3.744, 10.133], [7.192, 10.376, 11.752], [7.159, 8.429, 17.058], [6.571, 3.808, 12.068], [7.151, 4.893, 6.257], [1.87, 5.605, 8.573], [2.647, 4.184, 8.583], [4.549, 8.046, 6.595], [10.038, 4.964, 7.569], [7.193, 2.643, 9.81], [5.735, 6.068, 11.281], [5.788, 7.087, 10.046], [0.224, 9.252, 5.793], [7.296, 7.717, 9.967], [6.677, 8.81, 7.708], [6.364, 1.251, 12.055], [1.114, 0.074, 6.246], [10.056, 5.0, 5.938], [2.691, 8.866, 8.499], [0.391, 0.531, 7.614], [4.025, 4.345, 12.279], [3.487, 3.168, 11.294], [0.072, 7.45, 7.913], [1.223, 1.496, 5.465], [10.372, 6.031, 10.148], [3.033, 10.128, 10.765], [8.544, 4.627, 5.433], [3.037, 8.662, 10.068], [0.797, 4.043, 5.457], [2.779, 1.957, 12.107], [3.434, 2.932, 5.749], [6.997, 10.19, 10.125], [5.918, 7.465, 7.226], [4.088, 4.281, 7.848], [10.306, 6.548, 5.455], [0.388, 6.597, 12.677], [8.363, 1.619, 7.799], [0.286, 5.98, 8.594], [1.978, 7.664, 10.757], [2.669, 10.062, 6.299], [5.516, 4.998, 12.508], [9.507, 0.617, 8.421], [7.537, 9.067, 9.054], [5.611, 6.534, 8.519], [2.092, 7.518, 6.286], [8.942, 9.605, 8.526], [4.738, 3.371, 6.651], [8.745, 0.291, 12.102], [9.929, 1.154, 9.91], [7.131, 2.637, 8.189], [1.788, 3.089, 7.711], [10.228, 2.495, 12.261], [5.706, 2.26, 7.422], [6.842, 6.506, 6.289], [4.218, 1.641, 16.221], [9.898, 8.458, 11.156], [10.068, 1.096, 11.536], [3.516, 1.37, 17.601], [4.563, 8.129, 10.288], [4.762, 2.582, 10.504], [2.237, 0.398, 17.528], [6.784, 9.228, 12.777], [3.016, 10.266, 13.505], [2.461, 0.3, 12.116], [0.43, 7.269, 11.214], [1.808, 2.898, 6.073], [3.081, 8.616, 6.933], [0.104, 0.293, 19.009], [1.996, 9.068, 24.563], [0.178, 3.083, 18.846], [5.497, 9.066, 24.559], [5.468, 5.542, 20.875], [0.236, 6.932, 20.427], [8.984, 8.081, 20.536], [3.747, 2.669, 24.125], [1.991, 2.812, 20.666], [3.743, 1.723, 20.498], [7.308, 0.256, 18.952], [3.355, 2.774, 18.524], [3.75, 4.138, 22.734], [7.249, 4.137, 22.743], [5.598, 4.387, 19.08], [2.005, 6.625, 24.507], [1.948, 8.041, 20.645], [0.246, 4.141, 22.746], [7.246, 2.664, 24.129], [0.303, 8.285, 18.696], [5.496, 0.272, 20.915], [8.996, 6.624, 24.514], [3.708, 6.948, 20.405], [0.159, 1.728, 20.423], [4.422, 0.672, 18.778], [5.507, 8.042, 20.647], [1.974, 5.53, 20.838], [2.0, 3.817, 24.555], [7.251, 1.412, 22.543], [5.526, 9.491, 19.189], [3.755, 6.667, 22.548], [0.239, 1.415, 22.548], [7.215, 5.542, 19.057], [5.499, 5.256, 23.031], [0.244, 9.387, 22.749], [7.25, 6.665, 22.552], [3.749, 5.474, 18.907], [3.745, 9.386, 22.742], [8.995, 3.816, 24.562], [8.952, 4.297, 19.073], [1.862, 4.261, 19.145], [3.748, 7.918, 24.135], [1.862, 9.533, 19.108], [0.246, 7.92, 24.142], [8.997, 5.257, 23.038], [2.125, 0.256, 20.736], [5.498, 1.373, 24.495], [7.247, 7.917, 24.139], [3.746, 1.412, 22.543], [8.956, 0.292, 20.902], [7.249, 9.384, 22.744], [5.498, 6.622, 24.508], [9.038, 9.539, 19.1], [0.245, 2.669, 24.133], [5.408, 2.863, 20.485], [5.498, 0.0, 23.026], [0.249, 6.667, 22.557], [8.995, 9.068, 24.567], [1.995, 0.004, 23.031], [5.494, 3.815, 24.555], [7.24, 6.9, 20.496], [3.696, 8.539, 18.926], [7.222, 3.003, 18.728], [9.005, 5.531, 20.867], [1.995, 1.377, 24.499], [8.995, 0.004, 23.032], [7.233, 1.667, 20.406], [2.0, 5.257, 23.033], [3.336, 6.774, 15.832], [8.993, 1.374, 24.506], [0.197, 5.603, 18.908], [8.922, 2.826, 20.615], [5.519, 4.637, 16.966], [2.058, 2.026, 14.739], [8.796, 5.972, 14.595], [5.904, 5.649, 13.918], [3.669, 5.061, 16.336], [4.762, 8.394, 14.281], [6.771, 1.589, 16.412], [6.888, 7.174, 16.127], [9.2, 4.648, 12.318], [7.432, 5.195, 15.578], [0.246, 6.408, 16.379], [5.888, 9.451, 17.007], [9.263, 8.54, 13.502], [3.428, 4.069, 14.874], [0.834, 0.197, 12.105], [8.622, 9.156, 16.975], [1.958, 4.584, 17.092], [8.662, 4.848, 17.051], [7.439, 3.499, 14.931]]}, "structure_after_r2SCAN": {"cell_angstrom": [10.5, 10.5, 30.0], "elements": "O Si O Si O O Si Si O Si O Si O O O O Si O O O O Si Si O O O Si O O O O O Si O O O O Si O O O O Si O O Si Si Si O O O Si O O Si O O O O O O Si Si O O O O O Si Si Si Si O O O O O Hf O Hf O Hf O O O O Hf O O O Hf O O O Hf Hf O O O O O Hf O O O Hf O O O O O Hf Hf Hf Hf Hf Hf O O Hf O O O O Hf Hf O Hf O O Hf O Hf O O O O Hf Hf Hf O O O O O Ba O O Ta Ba Ba O Ba Ta Ba O Ba O O O O O O", "tags": "1100011110000011101010000110011010101000100101000000110010011111111111001212111211112212122112111112212212221221121221222122121222221111221212111111111111111111111", "positions_angstrom": [[6.802, 8.21, 18.323], [6.128, 2.513, 11.047], [5.775, 4.204, 5.694], [0.482, 7.724, 6.338], [7.397, 4.171, 7.704], [2.42, 3.68, 10.09], [7.072, 10.377, 11.682], [6.82, 8.494, 16.666], [6.414, 3.789, 12.007], [7.151, 4.893, 6.257], [1.87, 5.605, 8.573], [2.647, 4.184, 8.583], [4.549, 8.046, 6.595], [10.038, 4.964, 7.569], [7.147, 2.646, 9.81], [5.708, 6.062, 11.222], [5.761, 7.118, 10.029], [0.224, 9.252, 5.793], [7.28, 7.732, 9.979], [6.677, 8.81, 7.708], [6.242, 1.237, 12.003], [1.114, 0.074, 6.246], [10.056, 5.0, 5.938], [2.691, 8.866, 8.499], [0.391, 0.531, 7.614], [3.884, 4.362, 12.107], [3.376, 3.108, 11.223], [0.072, 7.45, 7.913], [1.223, 1.496, 5.465], [10.365, 6.026, 10.142], [2.95, 10.114, 10.762], [8.544, 4.627, 5.433], [3.002, 8.653, 10.066], [0.797, 4.043, 5.457], [2.68, 1.928, 12.066], [3.434, 2.932, 5.749], [6.935, 10.217, 10.053], [5.918, 7.465, 7.226], [4.088, 4.281, 7.848], [10.306, 6.548, 5.455], [0.329, 6.557, 12.68], [8.363, 1.619, 7.799], [0.286, 5.98, 8.594], [1.969, 7.632, 10.77], [2.669, 10.062, 6.299], [5.352, 4.98, 12.384], [9.507, 0.617, 8.421], [7.537, 9.067, 9.054], [5.611, 6.534, 8.519], [2.092, 7.518, 6.286], [8.942, 9.605, 8.526], [4.738, 3.371, 6.651], [8.626, 0.275, 12.057], [9.888, 1.182, 9.91], [7.131, 2.637, 8.189], [1.788, 3.089, 7.711], [10.079, 2.473, 12.311], [5.706, 2.26, 7.422], [6.842, 6.506, 6.289], [3.824, 1.773, 15.836], [9.889, 8.438, 11.127], [9.958, 1.088, 11.533], [3.124, 1.416, 17.19], [4.538, 8.148, 10.29], [4.654, 2.53, 10.424], [1.864, 0.415, 17.095], [6.631, 9.201, 12.651], [2.856, 10.236, 13.487], [2.35, 0.28, 12.099], [0.419, 7.25, 11.231], [1.808, 2.898, 6.073], [3.081, 8.616, 6.933], [-0.284, 0.353, 18.585], [1.589, 9.132, 24.145], [-0.219, 3.127, 18.461], [5.09, 9.13, 24.141], [5.063, 5.602, 20.463], [-0.154, 6.997, 20.017], [8.594, 8.142, 20.133], [3.34, 2.733, 23.707], [1.593, 2.866, 20.291], [3.349, 1.76, 20.082], [6.903, 0.307, 18.542], [2.921, 2.782, 18.149], [3.342, 4.202, 22.316], [6.842, 4.201, 22.325], [5.228, 4.432, 18.689], [1.598, 6.689, 24.089], [1.554, 8.104, 20.227], [-0.161, 4.205, 22.328], [6.839, 2.728, 23.711], [-0.095, 8.336, 18.279], [5.084, 0.314, 20.496], [8.589, 6.688, 24.096], [3.314, 6.994, 19.981], [-0.231, 1.776, 20.015], [4.047, 0.716, 18.346], [5.115, 8.093, 20.222], [1.597, 5.597, 20.439], [1.593, 3.881, 24.137], [6.844, 1.476, 22.125], [5.125, 9.53, 18.769], [3.348, 6.73, 22.13], [-0.168, 1.479, 22.13], [6.827, 5.604, 18.657], [5.092, 5.32, 22.613], [-0.163, 9.451, 22.331], [6.842, 6.729, 22.134], [3.356, 5.5, 18.485], [3.338, 9.45, 22.324], [8.588, 3.88, 24.145], [8.576, 4.352, 18.707], [1.465, 4.296, 18.77], [3.341, 7.982, 23.717], [1.464, 9.579, 18.684], [-0.161, 7.984, 23.724], [8.59, 5.321, 22.62], [1.725, 0.306, 20.308], [5.091, 1.437, 24.077], [6.84, 7.981, 23.721], [3.338, 1.476, 22.125], [8.559, 0.343, 20.479], [6.842, 9.448, 22.326], [5.091, 6.686, 24.09], [8.651, 9.603, 18.701], [-0.162, 2.733, 23.715], [5.0, 2.907, 20.083], [5.091, 0.064, 22.608], [-0.158, 6.731, 22.139], [8.588, 9.132, 24.149], [1.588, 0.068, 22.614], [5.087, 3.878, 24.137], [6.853, 6.962, 20.085], [3.301, 8.572, 18.5], [6.84, 3.059, 18.345], [8.613, 5.598, 20.464], [1.588, 1.441, 24.081], [8.588, 0.068, 22.614], [6.83, 1.721, 19.991], [1.593, 5.321, 22.615], [2.907, 6.779, 15.56], [8.586, 1.438, 24.088], [-0.163, 5.649, 18.526], [8.529, 2.869, 20.233], [5.156, 4.655, 16.597], [1.506, 2.134, 14.489], [8.492, 5.946, 14.234], [5.591, 5.628, 13.82], [3.286, 5.054, 15.991], [4.474, 8.336, 14.105], [6.362, 1.585, 16.018], [6.63, 7.21, 15.763], [9.044, 4.658, 12.033], [7.144, 5.201, 15.266], [0.004, 6.445, 15.985], [5.501, 9.45, 16.584], [9.013, 8.479, 13.4], [2.979, 4.142, 14.494], [0.723, 0.209, 12.095], [8.242, 9.284, 16.564], [1.559, 4.546, 16.707], [8.372, 4.914, 16.731], [7.205, 3.496, 14.656]]}, "run_times": ["melt and quench of 2 cells with the learned potential PET-MAD, 64 runs (163 atoms): 2,052 to 5,131 s each on 4 vCPUs (AMD EPYC, Intel Xeon).", "r²SCAN relaxation, 128 runs (163 atoms): 124 to 1,197 s each on 16 vCPUs (AMD EPYC, Intel Xeon).", "HSE06 single point, 4 runs (163 atoms): 412 to 1,347 s each on 16 vCPUs (AMD EPYC, Intel Xeon)."]}